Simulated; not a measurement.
{"formula": "BaGd2ZnO5", "space_group": "Pnma", "property": "relaxed structure and ground state", "method": {"name": "r²SCAN0", "program": "dft", "in_general": "The crystal is relaxed with density functional theory in a plane-wave PAW code, using r²SCAN0, a hybrid of r²SCAN with a quarter of exact exchange, with spin. DFT starts from a learned potential's guess (PET-MAD or PET-OMat) where that lies near the starting structure, and from the starting structure too where the guess goes far. A few collinear magnetic orders are tried wherever a moment survives, and the relaxation keeps the starting symmetry unless such an order lowers it. All this is at 0 K, for perfectly ordered crystals, without zero-point energy, spin–orbit coupling, a Hubbard U or long-range dispersion forces. Here r²SCAN relaxes each crystal first and searches its magnetic orders. r²SCAN0 then relaxes it again on a coarser k-mesh, and its energy is corrected to the usual mesh by the change that r²SCAN shows between the two. In HSE06, where we tested it, that leaves an error of about 2 meV per atom in an insulator, and up to 20 in a metal. Where both functionals give a crystal no moments and a gap of over 0.15 eV, and r²SCAN shows that the coarser mesh displaces its structure, that is corrected in the same way."}, "values": {"volume_Å3_per_atom": 14.16, "density_g_per_cm3": 7.78, "formation_energy_eV_per_atom": -3.107, "band_gap_eV": 5.66, "least_direct_gap_eV": 5.66, "magnetic_order": "antiferromagnetic", "net_spin_moment_μB_per_formula_unit": 0.0, "largest_atomic_spin_moment_μB": 6.91}, "structure": {"cell": {"a": 12.433, "b": 5.748, "c": 7.133}, "sites": [["Ba", "4c", 0.0997, 0.25, 0.0762], ["Gd", "4c", 0.2077, 0.25, 0.6191], ["Gd", "4c", 0.4255, 0.25, 0.8983], ["Zn", "4c", 0.35, 0.25, 0.309], ["O", "4c", 0.4005, 0.25, 0.5696], ["O", "8d", 0.0658, 0.5054, 0.6677], ["O", "8d", 0.2251, 0.004, 0.3547]], "relaxed_in": "r²SCAN0", "starting_structure": "a measured one from the Crystallography Open Database", "before_relaxation": {"space_group": "Pnma", "cell": {"a": 12.497, "b": 5.776, "c": 7.16}, "sites": [["Ba", "4c", 0.0994, 0.25, 0.0758], ["Gd", "4c", 0.2075, 0.25, 0.6194], ["Gd", "4c", 0.4253, 0.25, 0.898], ["Zn", "4c", 0.351, 0.25, 0.3095], ["O", "4c", 0.3993, 0.25, 0.5745], ["O", "8d", 0.0684, 0.5058, 0.6685], ["O", "8d", 0.2219, 0.0032, 0.3558]]}}, "measured": ["Measured at an unlisted temperature: a = 12.497 Å, b = 5.776 Å and c = 7.160 Å (Nakamura et al., Journal of the Ceramic Society of Japan 126, 292, 2018; COD 1549362). The relaxed volume is 1.4% smaller. In the measured cell, the relaxed fractional coordinates put every atom within 0.05 Å of its measured place."], "notes_on_the_results": {"notes": ["Relaxed BaGd₂ZnO₅: space group Pnma, 36 atoms in the primitive cell, 14.16 Å³ per atom, 7.78 g/cm³", "Neighbours: Ba has 11 O at 2.69 to 3.29 Å and 1 Zn at 3.21 Å. Gd1 and Gd2 have 7 O at 2.32 to 2.42 Å and 1 Zn at 2.83 to 3.08 Å. Zn has 5 O (1 at 1.96, 2 at 2.02 and 2 at 2.12 Å) and 2 Gd at 2.83 and 3.08 Å [ZnO₅ square pyramid]. O1 has 1 Zn at 1.96 Å, 2 Gd at 2.36 and 2.42 Å and 3 Ba (1 at 2.69 and 2 at 2.87 Å). O2 and O3 have 1 Zn at 2.02 to 2.12 Å, 3 Gd at 2.32 to 2.40 Å and 2 Ba at 2.89 to 3.29 Å. The shortest Gd–Gd distance is 3.36 Å, Ba–Gd 3.53 Å and Ba–Ba 3.95 Å.", "Formation energy: −3.107 eV per atom, from bcc Ba (space group Im-3m), hcp Gd (space group P6_3/mmc, antiferromagnetic in the lowest state that our search found in r²SCAN0, unlike the real metal), hcp Zn (space group P6_3/mmc) and O₂ molecules.", "Magnetism: undecided, since the lowest states are too close to rank with confidence. One has a net moment of 3.5 μB per formula unit, and the results here are for another, which is antiferromagnetic, with no net moment. That doubt is from r²SCAN's search. Spins are opposed in all of the Gd1–Gd2 pairs at 3.36 Å and in none at 3.51 Å. The spins form alternating (001) layers, 1.6 to 2.0 Å apart. The pairs that O bridges at over 140° are Gd–O–Gd at 4.70 Å (164°), all parallel. The moments within atomic spheres, whose radii are about 0.4 of each atom's shortest bond and so grow with it, are Gd1 ±6.90, Gd2 ±6.91 μB. r²SCAN searched the magnetic orders from 52 collinear starts, and its best with opposed spins was then relaxed in r²SCAN0, as were parallel spins. In r²SCAN0 it lies 1.6 meV per Gd below them. In r²SCAN itself, the best order with opposed spins lies 3.1 meV per Gd below parallel spins.", "r²SCAN had relaxed the crystal to 14.28 Å³ per atom.", "Band gap (r²SCAN0): 5.66 eV, direct, at Γ. On this structure r²SCAN's gap is 3.49 eV, and direct."]}, "run_times": {"this_calculation": ["The learned potential PET-OMat, first guess at the structure, which DFT may not use (36 atoms): 7 s on 4 vCPUs (AMD EPYC).", "r²SCAN single point, 14 runs (36 atoms, spin-polarised): from 35 s (8 k-points) to 74 s (16 k-points) on 4 vCPUs (AMD EPYC), summing to 11 min.", "r²SCAN single point, 47 runs (spin-polarised): from 8 s (36 atoms, 18 k-points, light settings) to 80 s (36 atoms, 80 k-points) on 16 vCPUs, summing to 17 min.", "r²SCAN relaxation (36 atoms, 16 k-points, spin-polarised, 5 steps): 37 s on 16 vCPUs (AMD EPYC).", "r²SCAN0 single point, 2 runs (36 atoms, 8 k-points, spin-polarised): 1.9 to 2.5 min each on 16 vCPUs (Intel Xeon).", "PBEsol+U single point, 2 runs (36 atoms, 6 k-points, spin-polarised): 12 to 21 s each on 4 vCPUs (AMD EPYC).", "r²SCAN0 single point, 2 runs (36 atoms, 8 k-points, spin-polarised): 4.9 to 7.8 min each on 16 vCPUs (AMD EPYC).", "r²SCAN0 relaxation, 2 runs (36 atoms, 8 k-points, spin-polarised, 5 steps): 2.7 to 3.1 min each on 16 vCPUs (AMD EPYC).", "r²SCAN single point with band energies, 4 runs (36 atoms, 80 k-points, spin-polarised): from 57 s (bands at 6 k-points) to 2.1 min (bands at 58 k-points) on 16 vCPUs (AMD EPYC), summing to 5.3 min.", "r²SCAN0 single point with band energies (36 atoms, 18 k-points, bands at 3 k-points, spin-polarised): 95 s on 32 vCPUs (AMD EPYC).", "Together these used 14 vCPU-hours."]}}